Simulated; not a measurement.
{"formula": "Rb2VPoSe2", "space_group": "C2/m", "property": "refractive index and optical absorption", "method": {"name": "r²SCAN+rVV10 by independent particles, moved to HSE06's gap, without excitons, local fields, phonons or spin–orbit coupling", "program": "dft", "known_error": "We have no test on magnets, and in our tests on 54 other crystals with direct gaps over 1.2 eV, it missed the refractive index measured below the gap by 3% on average."}, "notes": ["HSE06 can open a false gap in a magnetic chalcogenide, pnictide or intermetallic compound of V, Cr, Fe, Co or Ni that is really a metal, or make a real gap far too wide: in one of our tests three times the measured one.", "The onsets share the error of HSE06's gap. In our tests on 44 magnetic insulators of 3d metals, HSE06 missed the measured gap, mostly an edge of absorption, by 0.7 eV on average, and was usually too wide.", "The remaining notes are on the crystal's structure and ground state.", "Nearly all the compounds of Po from which the hull is built are copies of like elements' compounds, so a missing competing phase is likelier than usual.", "Without a U, the gap in r²SCAN+rVV10 of a compound with moments on an open d shell can be several times too narrow.", "r²SCAN+rVV10 can choose the wrong magnetic order, or give one to a crystal that really has none."], "caution": "Some of these results are doubtful; see the notes after them.", "values": {"refractive_index_at_long_wavelengths": 2.31, "electronic_permittivity": 5.32, "refractive_index_at_589_nm": 2.62, "refractive_index_at_589_nm_by_polarisation": {"along b": 2.2, "nearly perpendicular to the bc plane": 2.59, "at 9° from c": 3.01}, "birefringence_at_long_wavelengths": 0.469, "birefringence_at_589_nm": 0.81, "abbe_number": null, "onset_of_direct_absorption_at_1_per_μm_eV": 1.99, "onset_above_band_gap_eV": 0.38, "onset_of_direct_absorption_at_10_per_μm_eV": 2.42, "direct_absorption_at_589_nm_per_μm": 2.0, "efficiency_of_an_ideal_solar_cell_0.5_μm_thick_by_direct_absorption_percent": 16.1}, "structure": {"cell": {"a": 13.989, "b": 7.353, "c": 10.239, "beta": 125.31}, "sites": [["Rb", "4i", 0.0762, 0, 0.3569], ["Rb", "4i", 0.2715, 0, 0.1534], ["V", "4i", 0.395, 0, 0.84], ["Po", "4i", 0.4008, 0, 0.592], ["Se", "4g", 0, 0.2437, 0], ["Se", "4i", 0.2092, 0, 0.7735]], "relaxed_in": "r²SCAN+rVV10", "starting_structure": "a guess, made by putting other elements into another crystal's structure, with its cell estimated from like compounds, by learned potentials and a fit to DFT's volumes"}, "ground_state": {"method": "r²SCAN+rVV10", "program": "dft", "energy_above_hull_meV_per_atom": 63, "magnetic_order": "antiferromagnetic"}, "notes_on_the_results": {"notes": ["Every transition is moved up by 1.08 eV, which makes the least direct gap 1.81 eV, as in HSE06. The band gap in HSE06 is 1.62 eV, and without phonons nothing is absorbed between the two.", "The transition across r²SCAN+rVV10's least direct gap is forbidden or nearly so: its Kane energy 2|p|²/m is under 0.01 eV. The first transition at that point whose mean Kane energy is 1 eV or more lies 1.57 eV higher.", "Some polarisation reaches 1 per μm at 1.97 eV, and at 2.40 eV all of them do, a spread of 0.43 eV. The first polarisation lies at 15° from c and the last along b, 83° apart. In between, the strongest absorption falls back to 0.59 per μm, at 2.26 eV.", "Up to 9 eV, the mean ε₂, smoothed by 0.1 eV, has peaks of 4.0 at 2.6 eV, 7.1 at 3.8 eV, 4.4 at 4.5 eV and 4.6 at 6.2 eV.", "Light of 589 nm lies above the direct gap, so the index there is the real part of a complex one, which we haven't tested and which can change fast with the wavelength. The mean index rises by 0.2954 from 656 to 486 nm, for an Abbe number of 5.5, which doesn't count, since the crystal absorbs at or near those wavelengths.", "Sunlight (AM1.5G) offers 24.9 mA/cm² above the band gap of 1.62 eV, of which a film 500 nm thick on a mirror, with no reflection at its front, absorbs 13.4 by direct transitions. With only the radiative loss of a perfect absorber with that gap, a film's efficiency would be 16.1%. That is as uncertain as the absorption near the edge.", "The shift exceeds the gap that it corrects, so the strength of the absorption near the edge is uncertain. Where that absorption is strong, the index is uncertain too, even at long wavelengths. In a magnet one shift for all transitions is crude, and those within an ion's own shell, which colour many such crystals, are missing. If p, d or f levels of Po form a band edge, spin–orbit coupling mixes them, which can brighten a weak or forbidden transition, though not one that parity forbids, and can shrink the spread between polarisations.", "The remaining notes are on the crystal's structure and ground state.", "The crystal's relaxation began in space group P-1 with 12 atoms in the primitive cell, and ended within 0.03 Å of the higher symmetry of space group C2/m.", "The ground state's band edges weren't searched for again with spin–orbit coupling, so its gap with that may be too wide."]}, "run_times": {"this_property": ["HSE06 single point with band energies (24 atoms, 8 k-points, bands at 4 k-points, spin-polarised): 2.0 min on 32 vCPUs (Intel Xeon).", "r²SCAN+rVV10 single point with independent-particle optics, 2 runs (24 atoms, 60 k-points, spin-polarised): 7.3 min (1 k-point for the optics, 61 empty bands) and 2.3 h (166 empty bands, k·p interpolation between the k-points) on 16 vCPUs (Intel Xeon).", "Together these used 40 vCPU-hours."]}}